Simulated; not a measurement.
{"formula": "ZrS3", "space_group": "P2_1/m", "property": "a calculation that gave no result", "of": {"calculation": "a search for hops in a learned potential", "settings": {"ion": "S", "by": "interstitial", "charge": 0}}, "method": {"name": "a search for hops in a learned potential, for the crystal as relaxed in r²SCAN+rVV10", "program": "UPET 0.3.1, and the DFT code"}, "notes": ["The remaining notes are on the crystal's structure and ground state.", "The gap in r²SCAN+rVV10 is typically 20 to 30% too narrow, by our tests."], "structure": {"cell": {"a": 5.147, "b": 3.637, "c": 9.014, "beta": 97.38}, "sites": [["Zr", "2e", 0.2153, 0.25, 0.3453], ["S", "2e", 0.0274, 0.25, 0.8285], ["S", "2e", 0.626, 0.25, 0.8317], ["S", "2e", 0.7375, 0.25, 0.4456]], "relaxed_in": "r²SCAN+rVV10", "starting_structure": "a calculated one from the Materials Project"}, "ground_state": {"method": "r²SCAN+rVV10", "program": "dft", "energy_above_hull_meV_per_atom": 0, "magnetic_order": "none"}, "notes_on_the_results": {"notes": ["No barrier is given for interstitial S in a neutral cell, since the search in the learned potential failed to reach the saddle of a hop that may decide the barrier, and a second search, in PET-OMat, gave no sound path either. So DFT had no sound path to calculate. The search ran in the learned potential PET-MAD, in a supercell of 48 atoms that repeats every 9.8 Å, with the crystal's lattice held. The interstitial and its saddles were then relaxed again in a cell of 288 atoms (18.9 Å), whose energies are given. The potential has no notion of charge. The interstitial can rest in several forms. Form A is at (0.20, 0.59, 0.07), with 1 Zr at 2.64 Å and 2 S at 2.05 Å. Form B, which is 0.02 eV higher, is a pair of S atoms 2.04 Å apart that share one S2 site. Form C, which is 0.02 eV higher, is a pair of S atoms 2.03 Å apart that share one S2 site. Energies are counted from the interstitial's lowest form. The interstitial's lowest hops are one from form B to form C, of 1.07 Å, with its saddle at 0.27 eV; one from form A to form B, in which 2 atoms move together, by 1.15 and 0.76 Å, at 0.36 eV; one from form B to form B, of 1.15 Å along b, at 0.36 eV; one from form C to form C, in which 3 atoms move together, by 1.45, 0.98 and 0.98 Å, at 0.67 eV; one from form C to form C, in which 2 atoms move together, by 1.10 and 1.10 Å, at 1.34 eV in the smaller cell. A saddle that is given only for the smaller cell couldn't be followed into the larger. Of 40 candidate hops, 9 were followed to a saddle, and 2 of those proved to be several hops in a row. As the potential relaxes them, without DFT, the hops that it followed to a saddle cross the crystal along b at 0.67 eV, which is at best an upper limit. That figure doesn't count as a value. Halfway along, and roughly relaxed by the potential in the smaller cell, 2 hops whose saddles weren't reached lie at 0.06 eV and 0.46 eV. The search broke down there, so that is no result. One of their bands had its highest image at 1.47 eV when given up, which is no result either. The search was then repeated with PET-OMat as the potential. As the potential relaxes them, without DFT, the hops that it followed to a saddle cross the crystal in the ab plane at 1.15 eV, which is at best an upper limit. That figure doesn't count as a value. Halfway along, and roughly relaxed by the potential in the smaller cell, one hop whose saddle wasn't reached lies at 0.62 eV. The search broke down there, so that is no result. Every barrier, place, length and energy here, but the perfect crystal's, comes from structures that the learned potential relaxed and DFT didn't. Fixed settings of the search for hops, unless a run says otherwise: BFGS relaxes the defect's forms to 0.015 eV/Å or for 150 steps, whichever comes first. A band starts with 5 to 9 images between its ends, and has springs of 1 eV/Å² and the improved tangent. FIRE moves it to 0.3 eV/Å or for 25 steps, and then, with its top image climbing and looser limits for the others, to 0.04 eV/Å or for 80 steps. A band that passes a resting place is split there. A top image that hasn't settled is then moved on its own, by BFGS. A hop is given up if its ends relax to other places, if over 0.12 eV/Å is left on its top image, or if an atom jumps over 2.2 Å between images. In a larger cell BFGS relaxes each form and saddle to 0.01 eV/Å or for 110 steps, with a saddle kept from moving along its band. Any band still running 120 minutes into the search is stopped, and so is any relaxation at 180 minutes. Within one search, any second potential only recalculates the energies, with no atom moved, and its figures aren't given here."]}, "run_times": {"this_calculation": ["The learned potential PET-MAD, relaxations and nudged elastic bands for an interstitial's hops (49 atoms, at least 9 paths, minima and saddles relaxed again with 289 atoms): 61 min on 16 vCPUs (Intel Xeon).", "The learned potential PET-OMat, relaxations and nudged elastic bands for an interstitial's hops (49 atoms, at least 12 paths, minima and saddles relaxed again with 289 atoms): 74 min on 16 vCPUs (AMD EPYC).", "Together these used 36 vCPU-hours."]}}